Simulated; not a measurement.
{"step": "CH3CH(CH3)CHC(CH3)CH3* → CH3C(CH3)CHC(CH3)CH3* + H*", "face": "Ru(10-11)", "about": "Part of a network of reactions for the thermal atomic layer deposition of Ru on itself. The slab was cut from the crystal at rev-vdW-DF2's lattice (a = 2.711, c = 4.276 Å), and is 6.5 Å thick, with its lowest 50% of atoms held. In rev-vdW-DF2 its surface energy is 10% above that of the lowest face that was tried, (0001). In rev-vdW-DF2's tests of this slab with Cl, CO and an adatom, a finer k-mesh than the energies' moved an energy of adsorption by up to 0.02 eV (1.0%), a wider cell (where the site was the same) by 0.008 eV (0.4%), and more held layers by 0.09 eV (4.8%), where the percentages are of those energies' mean size.", "method": "Plane-wave PAW DFT in our DFT code. rev-vdW-DF2 made the structures and vibrations, from starts that learned potentials proposed, and r²SCAN+rVV10, optB88-vdW and RPBE are single points on those structures. optB88-vdW is close kin to rev-vdW-DF2, so their agreement shows little, and RPBE has no dispersion, so it binds large fragments too weakly. A star marks what is adsorbed. Each fragment is alone in its cell on a clean face, where a film that grows is crowded and rough. Energies are electronic, with no zero-point energy unless they say so. The slab is Ru56, with its lowest 28 atoms held, in a cell of 0.93 nm² by 25 Å, with a dipole correction. Its k-mesh is 2×2 shifted for structures and 3×3 for energies, which are extrapolated from a Gaussian smearing of 0.2 eV. Each energy had a search for lower electronic states. rev-vdW-DF2's also tested for a magnet, and the other methods have spin only where it found one. Wavenumbers are with the slab held still, so by the reduced mass the stretch of a bond to one of its atoms is too low, by up to about half where that atom is much the lighter. Reactants and products are each at their lowest found, and apart, from runs that aren't among those timed here. Free molecules and solids were relaxed in rev-vdW-DF2 too, in cells and meshes of their own, and each method has one cutoff for them and the slab. Atoms count as bonded within 1.22 times the sum of their covalent radii plus 0.1 Å, and hollows of different stacking aren't told apart.", "search": "The learned potential PET-MAD began 18 scans and 40 guesses with the bonds half made, and refined the lowest, which it also tried at 24 other places. Another learned potential climbed from 32 copies of the lowest tops. DFT tried 4 of the lowest paths, and a lower one may exist. Moves between sites and conformers are taken to be faster than the step. One calculator jumped between all these structures, which is the likely cause of any warning on its trajectory's energy.", "known_errors": ["Against 15 barriers of small molecules on Ru, Rh, Ir and NiAl, derived from measurements (three are those of functionals that match molecular beams, one of them RPBE), the mean absolute error was 0.41 eV (46% of the mean size) in rev-vdW-DF2, 0.50 (55%) in r²SCAN+rVV10, 0.35 (39%) in optB88-vdW and 0.16 (18%) in RPBE. On average rev-vdW-DF2 put the 7 from the gas 0.56 eV (77%) too low, the 5 splittings on the surface 0.29 eV (31%) too low and the 3 recombinations 0.28 eV (22%) too high. In rev-vdW-DF2, 29 differences between them of over 0.2 eV (0.87 on average) were 58% off, and 86% had the right sign. So rev-vdW-DF2 missed our pass mark (0.2 eV and 25%, with differences under 50% off and 85% right in sign). RPBE met it. Trends between faces are barely tested. No measured case had a halogen, a precursor or a large ligand, or was on Mo or a silicide.", "A random 162 steps were searched again on PET-MAD alone, about three times as hard and from another seed. In rev-vdW-DF2 its top was over 0.1 eV lower (about 14% of a typical barrier) in 24, and that much higher in 11. Only 10 of the lower ones were converged saddles that lead to the products, and those were at most 0.5 eV lower.", "As a test of the program alone, VASP made r²SCAN+rVV10 single points on the same structures for 1099 steps of smaller fragments without spin. Its barriers differed from our DFT code's by a mean 0.004 eV (0.6% of their mean size), and by at most 0.03."], "outcome": "The top is a saddle that was converged on DFT's forces, with a negative curvature along its mode. DFT relaxations from its two sides gave the structures before and after it. Those could stop at 0.05 eV/Å, so either may be a shelf and no true minimum.", "top_above_the_reactants_eV": {"rev-vdW-DF2": 0.19, "r²SCAN+rVV10": 0.16, "optB88-vdW": 0.26, "RPBE": 0.41, "range": "0.25 eV, 98% of their mean size (0.10 eV without RPBE)"}, "top_above_the_free_molecule_eV": {"rev-vdW-DF2": -1.31, "r²SCAN+rVV10": -1.71, "optB88-vdW": -1.21, "RPBE": 0.78, "range": "2.49 eV, 199% of their mean size (0.50 eV without RPBE)", "signs": "differ, but only by RPBE's"}, "reaction_energy_eV": {"rev-vdW-DF2": -0.52, "r²SCAN+rVV10": -0.68, "optB88-vdW": -0.36, "RPBE": -0.04, "range": "0.64 eV, 160% of their mean size (0.32 eV without RPBE)", "signs": "agree"}, "rates": {"about": "By transition-state theory, at kT/h over the highest in free energy of the top and the two sides, with no tunnelling, diffusion or count of equivalent paths. Where two fragments meet, a constant is per site, and is to be multiplied by both coverages. The adsorbate's atoms vibrate harmonically on a rigid slab, with imaginary modes and those under 50 cm⁻¹ raised to that, which understates the entropy of what is loosely bound.", "°C": [200, 300, 400], "forward": {"rev-vdW-DF2_zero_point_change_to_the_top_eV": -0.11, "rev-vdW-DF2_prefactor_over_the_top_at_300_°C_per_s": "3.8e+12", "log10_rate_constant_per_s": {"rev-vdW-DF2": [11.7, 11.9, 12.1], "r²SCAN+rVV10": [12.1, 12.2, 12.3], "optB88-vdW": [11.0, 11.3, 11.5], "RPBE": [9.4, 10.0, 10.4], "range": [2.7, 2.2, 1.9], "range_without_RPBE": [1.1, 0.9, 0.8]}}, "backward": {"rev-vdW-DF2_zero_point_change_to_the_top_eV": 0.05, "rev-vdW-DF2_prefactor_over_the_top_at_300_°C_per_s": "2.4e+13", "log10_rate_constant_per_s": {"rev-vdW-DF2": [5.2, 6.7, 7.7], "r²SCAN+rVV10": [3.8, 5.5, 6.7], "optB88-vdW": [6.1, 7.5, 8.4], "RPBE": [7.9, 8.9, 9.6], "range": [4.1, 3.4, 2.9], "range_without_RPBE": [2.3, 2.0, 1.7]}}, "from_the_gas": {"about": "Of an ideal gas that is trapped at every collision, and then either leaves or takes this step, on 15 sites a nm².", "collisions_per_site_and_s_at_10_Pa": [8100.0, 7400.0, 6800.0], "log10_chance_per_collision": {"rev-vdW-DF2": [0.0, 0.0, 0.0], "r²SCAN+rVV10": [0.0, 0.0, 0.0], "optB88-vdW": [0.0, 0.0, 0.0], "RPBE": [-13.1, -11.9, -11.0], "range": [13.1, 11.9, 11.0], "range_without_RPBE": [0.0, 0.0, 0.0]}}}, "in_rev-vdW-DF2": {"apart": {"CH3CH(CH3)CHC(CH3)CH3*": "C to 1 Ru; C to 2 Ru", "CH3C(CH3)CHC(CH3)CH3*": "C to 1 Ru (×2); C to 3 Ru; H to 1 Ru", "H*": "H to 3 Ru"}, "along_the_path": {"before": {"eV_against_the_top_on_the_structures_mesh": -0.02, "parting_C12–H13_Å": 1.24, "bonded": "C to 1 Ru (×3); H to 1 Ru"}, "top": {"eV_against_the_top_on_the_structures_mesh": 0.0, "parting_C12–H13_Å": 1.4, "bonded": "C to 1 Ru (×3); H to 1 Ru"}, "after": {"eV_against_the_top_on_the_structures_mesh": -0.4, "parting_C12–H13_Å": 2.23, "bonded": "C to 1 Ru (×3); H to 2 Ru"}}, "at_the_top": {"bonds_to_the_slab_Å": {"C5–Ru(s)": [2.2], "C10–Ru(s)": [2.21], "C12–Ru(s)": [2.31], "H13–Ru(s)": [1.72]}, "own_bonds_Å": {"C1–C5": 1.53, "C5–C6": 1.52, "C5–C10": 1.48, "C10–C12": 1.48, "C12–H13": 1.4, "C12–C14": 1.53, "C12–C18": 1.53}, "bader_charge_e": -0.28, "bader_charges_e": {"C1": -0.01, "C5": -0.08, "C6": 0.01, "C10": -0.15, "C12": -0.04, "C14": 0.04, "C18": 0.02}, "work_function_eV": {"clean": 5.2, "with_it": 3.95}, "d_band_centre_of_the_bonded_atoms_when_clean_eV": -1.38, "largest_move_of_a_slab_atom_Å": 0.14, "wavenumbers_cm-1": "479i 53 61 88 150 172 200 231 248 254 274 278 299 307 396 415 431 461 535 585 726 748 822 889 906 924 938 955 998 1018 1026 1066 1078 1154 1210 1258 1319 1323 1339 1350 1366 1370 1397 1400 1416 1425 1431 1441 1456 1763 2705 2796 2823 2833 2872 2883 2935 2939 2953 2958 2994 3002 3055", "structure_Å": "C1 0.00 0.00 2.60; H2 -0.44 -0.97 2.31; H3 -0.71 0.81 2.31; H4 0.06 0.03 3.70; C5 1.38 0.22 1.97; C6 1.98 1.48 2.55; H7 2.18 1.37 3.64; H8 2.97 1.79 2.12; H9 1.30 2.34 2.42; C10 2.20 -1.02 1.96; H11 1.55 -1.92 2.04; C12 3.57 -1.31 2.42; H13 4.55 -1.28 1.41; C14 4.34 -0.35 3.33; H15 4.47 0.65 2.89; H16 5.35 -0.76 3.51; H17 3.84 -0.26 4.30; C18 3.75 -2.75 2.91; H19 4.80 -3.05 2.89; H20 3.37 -2.84 3.94; H21 3.16 -3.47 2.29; Ru(s) 1.16 0.33 -0.21; Ru(s) 3.42 -1.08 0.13"}}, "notes": ["In RPBE the reactant lies above the free molecule at this structure, so that method's rates here mean little.", "No barrier was sought between the gas and its adsorbed state."], "run_times": ["a search for a fragment's poses with the learned potential PET-MAD (77 atoms): 421 s on 16 vCPUs (Intel Xeon).", "a search for a step's saddles with the learned potential PET-MAD (77 atoms): 807 s on 16 vCPUs (Intel Xeon).", "rev-vdW-DF2 search for a saddle and its ends in our DFT code, with the learned potential PET-MAD choosing the steps, 2 runs (77 atoms): 315 to 542 s each on 16 vCPUs (AMD EPYC).", "rev-vdW-DF2 relaxation of a slab in our DFT code (56 atoms): 27 s on 16 vCPUs (AMD EPYC).", "rev-vdW-DF2 single point on a slab in our DFT code, with a search for lower electronic states, 3 runs (56 to 77 atoms): 19 to 386 s each on 16 vCPUs (AMD EPYC).", "r²SCAN+rVV10 single point on a slab in our DFT code, with a search for lower electronic states, 2 runs (56 to 77 atoms): 107 to 180 s each on 16 vCPUs (AMD EPYC).", "optB88-vdW single point on a slab in our DFT code, with a search for lower electronic states, 2 runs (56 to 77 atoms): 41 to 68 s each on 16 vCPUs (AMD EPYC, Intel Xeon).", "RPBE single point on a slab in our DFT code, with a search for lower electronic states, 2 runs (56 to 77 atoms): 29 to 36 s each on 16 vCPUs (AMD EPYC).", "searches for saddles and their ends with a learned potential, and not DFT (77 atoms): 11 s on one shared H100.", "rev-vdW-DF2 force constants of an adsorbate by finite differences in our DFT code, 4 runs (77 atoms): 343 to 1,322 s each on 16 vCPUs (AMD EPYC, Intel Xeon)."]}